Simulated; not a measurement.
{"formula": "AgCoS2", "space_group": "R-3m", "property": "band gap under pressure", "method": {"name": "r²SCAN, from cells of slightly less and more volume with the shape and atoms relaxed, at 0 K", "program": "dft", "known_error": "In our tests of r²SCAN on nine mostly stiff crystals without moments, the gap's dE/d ln V was on average 1.0 eV from the measured one and its dE/dP 7 meV per GPa, though a soft crystal's error per GPa can be many times that."}, "notes": ["The remaining notes are on the crystal's structure and ground state.", "r²SCAN puts Cu's and Ag's filled d levels too high, so such a compound's gap is typically 0.6 to 1.1 eV too narrow, and can close."], "caution": "Some of these results are doubtful; see the notes after them.", "structure": {"cell": {"a": 3.349, "c": 21.201}, "sites": [["Ag", "3a", 0, 0, 0], ["Co", "3b", 0, 0, 0.5], ["S", "6c", 0, 0, 0.1125]], "relaxed_in": "r²SCAN", "starting_structure": "a calculated one from the Open Quantum Materials Database"}, "values": {"gap_slope_with_pressure_meV_per_GPa": -16.7, "gap_slope_with_log_volume_eV": 1.63, "least_direct_gap_slope_with_log_volume_eV": -0.13, "hydrostatic_bulk_modulus_GPa": 97.4}, "ground_state": {"method": "r²SCAN", "program": "dft", "energy_above_hull_meV_per_atom": 0, "band_gap_eV": 0.63, "magnetic_order": "none"}, "notes_on_the_results": {"notes": ["With 2% less and more volume (steps of 0.02 in ln V), and the shape and atoms relaxed, the pressure changes by +2.03 and −1.86 GPa, which is a bulk modulus of 97.4 GPa. Each 1% of volume changes a by 0.41% and c by 0.19%.", "The r²SCAN gap changes by −34 meV when squeezed and by +31 meV when stretched, so dE/d ln V is 1.63 eV and dE/dP is −16.7 meV per GPa.", "The least direct gap changes by +2 meV when squeezed and by −3 meV when stretched, so its dE/d ln V is −0.13 eV and its dE/dP is 1.3 meV per GPa.", "A slope of under 1 eV in the volume is within the method's error, so even its sign is unsure."]}, "run_times": {"this_property": ["r²SCAN relaxation in a fixed cell, 5 runs (4 atoms, 722 k-points): from 8 s (1 step) to 11 s (3 steps) on 4 vCPUs (AMD EPYC), summing to 46 s.", "r²SCAN single point with band energies, 3 runs (4 atoms, 432 k-points, bands at 60 k-points): 7 to 8 s each on 4 vCPUs (AMD EPYC), summing to 23 s.", "Together these used 4.6 vCPU-minutes."]}}